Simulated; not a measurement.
{"formula": "EuTiO3", "space_group": "Pm-3m", "property": "relaxed structure and formation energy", "method": {"name": "r²SCAN", "program": "dft", "known_error": "On oxides and halides in our tests, it missed measured formation enthalpies by 0.07 eV per atom and volumes by 1% on average. Its competing phases and elements may have used one too. Put on one zero, their energies agreed within 0.13 meV per atom in nine of ten, but about one magnetic run in fifty ended in another state."}, "notes": ["A learned potential took the relaxation's first steps, and DFT finished it. No distortion of lower symmetry was looked for, except any that an order of spins or orbitals brings, so the crystal may be unstable against one.", "The hull is built from a list of measured and predicted phases of these elements, in the same method. Most of those were relaxed by a learned potential and then loosely by DFT, which in a few left the potential's cell as it was.", "In our tests the cohesive energies of 22 transition metals missed by 0.4 eV per atom on average, and a compound carries its elements' errors in proportion.", "A real form can lie above another if it is made at high pressure or temperature. DFT can also misrank two forms, as r²SCAN puts rutile above anatase, and hcp Co above bcc.", "r²SCAN can make the volume of a compound of divalent Eu 5% too small.", "r²SCAN can choose the wrong magnetic order in a metal."], "caution": "Some of these results are doubtful; see the notes after them.", "values": {"formation_energy_eV_per_atom": -3.452, "energy_above_hull_meV_per_atom": 15, "cohesive_energy_eV_per_atom": 6.53, "band_gap_eV": 0.0, "states_at_fermi_level_per_eV_per_atom": 0.26, "unenhanced_sommerfeld_coefficient_mJ_per_K2_per_mol_of_atoms": 0.62, "density_g_per_cm3": 6.94, "volume_Å3_per_atom": 11.86, "magnetic_order": "antiferromagnetic", "kind_of_order_is_decided_in_this_method": false, "net_moment_μB_per_formula_unit": 0.0, "dimensions_of_bonding": 3, "is_polar": false, "nearest_neighbours_Å": {"Ti–O": 1.95, "Eu–O": 2.76}, "neighbours": {"Eu": "12 O at 2.76 Å [EuO₁₂ cuboctahedron]", "Ti": "6 O at 1.95 Å [TiO₆ octahedron]", "O": "2 Ti at 1.95 Å (180° apart) and 4 Eu at 2.76 Å"}, "shortest_distances_of_other_pairs_Å": {"Eu–Ti": 3.38, "Eu–Eu": 3.9, "Ti–Ti": 3.9}, "lowest_mixture_of_other_formulas": [{"formula": "Eu4Ti3O10", "space_group": "I4/mmm", "share_of_atoms": 0.567, "formation_energy_eV_per_atom": -3.419, "structure_is_from": "the Materials Project"}, {"formula": "Eu2Ti3O8", "space_group": "C2/m", "share_of_atoms": 0.433, "formation_energy_eV_per_atom": -3.401, "structure_is_by_analogy": true}], "energy_above_that_mixture_meV_per_atom": -41}, "measured": ["Measured at an unlisted temperature: a = 3.905 Å (Brous et al., Acta Crystallographica 6, 67, 1953; COD 2310755). The relaxed volume is 0.5% smaller.", "The measured bulk modulus is 180.9 GPa, at room temperature, by x-ray diffraction under pressure, on a polycrystal (Parisiades et al., arXiv:1505.05049, 2015).", "The measured isotropic Young's modulus is about 280 GPa, by resonant ultrasound spectroscopy, on a single crystal (assessed by Manca et al., APL Materials, 2023).", "The measured thermal conductivity of the lattice is about 9 W/(m K), at 300 K, by steady-state heat flow, on a single crystal (Jaoui et al., arXiv:2307.02058, 2023).", "The measured electronic permittivity is 5.88, at room temperature, by infrared reflectivity (Goian et al., arXiv:1206.4137, 2012).", "The measured isomer shift of its Eu atoms is −12.45 ± 0.05 mm/s, against EuF₃, between 90 and 325 K, by Mössbauer spectroscopy, on a powder (Bessas et al., arXiv:1310.7617, 2013).", "The measured elastic constants are C₁₁ = 307.2 GPa and C₄₄ = 116.3 GPa, at 295 K, by resonant ultrasound spectroscopy, on a single crystal (Li et al., arXiv:1505.05528, 2015).", "The measured elastic constant C₁₂ is 107.1 GPa, at 288 K, by resonant ultrasound spectroscopy, on a single crystal (assessed by Manca et al., arXiv:2307.01022, 2023).", "Measured: density 6.952 g/cm³ (perovskite type, X-ray cell volume).", "Measured on EuTiO3 (I4/mcm): saturation moment per atom 1.386 μB (powder, in a saturating field, 1.3 K, saturation magnetisation above 1.4 T).", "Measured on EuTiO3 (perovskite, slightly tetragonal at low temperature, I4/mcm): saturation moment per atom 1.346 μB (powder, SQUID magnetometry).", "Measured: volume 11.91 Å³/atom (diffraction)."], "structure": {"cell": {"a": 3.899}, "sites": [["Eu", "1a", 0, 0, 0], ["Ti", "1b", 0.5, 0.5, 0.5], ["O", "3c", 0, 0.5, 0.5]], "relaxed_in": "r²SCAN", "before_relaxation": {"source": "a measured one from the Crystallography Open Database", "space_group": "Pm-3m", "cell": {"a": 3.905}, "sites": [["Eu", "1a", 0, 0, 0], ["Ti", "1b", 0.5, 0.5, 0.5], ["O", "3c", 0, 0.5, 0.5]]}}, "notes_on_the_results": {"notes": ["The states at the Fermi level are averaged over about 0.1 eV. Its bands overlap so little that this average may be what gives it most of them, so they and the Sommerfeld coefficient are only rough.", "Through its 12 O, Eu shares faces with 6 Eu and 8 Ti, and corners with 12 Eu. Through its 6 O, Ti shares faces with 8 Eu, and corners with 6 Ti (Ti–O–Ti 180°).", "The formation energy is relative to distorted bcc Eu (antiferromagnetic in r²SCAN), ω-Ti (lower in r²SCAN than its usual form) and O₂ molecules.", "The crystal lies 15 meV per atom above another structure of this formula, one built by analogy with a form of CaTiO₃, in space group Pnma. That structure has a formation energy of −3.467 eV per atom and 11.8 Å³ per atom, and is listed with 20 atoms in its primitive cell. On its own mesh of k-points, that structure's gap is zero in r²SCAN (a full calculation may find another magnetic order, and a gap that differs by about 1 eV).", "The relaxed crystal is itself among the listed phases, one from the Materials Project, and the Materials Project or the COD lists a sample in its space group.", "The magnetic order is undecided, since the lowest states are too close to rank with confidence.", "It has no gap, as the valence and conduction bands overlap, by at least 0.05 eV. r²SCAN puts europium's filled 4f states too high, which often closes a gap. In that functional the crystal's electrons nearly fill whole bands, so the real one may well be a semiconductor."]}, "run_times": {"relaxation_and_ground_state": ["r²SCAN single point, 25 runs (spin-polarised): from 4 s (5 atoms, 500 k-points, light settings) to 23 s (20 atoms, 108 k-points, light settings) on 4 vCPUs, summing to 4.0 min.", "r²SCAN relaxation (5 atoms, 686 k-points, spin-polarised, 5 steps): 9 s on 4 vCPUs (Intel Xeon).", "r²SCAN single point with band energies, 2 runs (10 atoms, 9×9×9 k-mesh, spin-polarised): 9 s (bands at 232 k-points) and 11 s (bands at 72 k-points) on 16 vCPUs.", "r²SCAN single point with band energies (10 atoms, 9×9×9 k-mesh, bands at 12 k-points, spin-polarised): 14 s on 4 vCPUs (Intel Xeon).", "Together these used 23 vCPU-minutes."]}}